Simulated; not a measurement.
{"formula": "Ra2CoB6O12", "space_group": "R-3", "property": "orbital make-up of the electronic states", "method": {"name": "r²SCAN+U (U = 2.3 eV on Co), with Löwdin's projections of the states", "program": "our DFT code", "known_error": "In our tests on eleven compounds of Cr to Ni, VASP's U, which acts on other orbitals than our DFT code's, gave the d states 1 to 9 points more of the valence edge, in one made the lowest empty state another band's, and moved the d states' centre up by up to 0.4 eV and the anion's p down by up to 0.6 in the five where those were compared, while another choice of orbitals often changes a share by 10 to 60% of itself."}, "notes": ["Our DFT code projects the states on free atoms' orbitals, made orthogonal by Löwdin's method, and our own script averages over energy, so counts and shares are approximate.", "A shell's centre is the mean energy of the middle 80% of its filled states, over all its element's atoms, and its marks are the means around their 10% and 90% points. Its count includes its share of the bonds, so a formally empty shell has one too.", "What a shell has below the lowest energy that is counted, as in the 2s bands of N, O and F, is left out, so its count can be short.", "Energies are from the valence-band top, and states are counted down to −12 eV. A shell may have gaps between its marks, so its centre is a mean and needn't be a level. Weight in a distant band can pull a mark far out, and the centre too.", "The U lowers the filled states of the shell that it acts on and raises the empty ones, so these figures depend on its size.", "The shares of the highest filled and the lowest empty state are means over any states that are degenerate with them. Those within 0.3 eV can differ, since a flatter band nearby can outweigh that state.", "The rest of the states lies in shells that aren't named, such as most elements' outer s, or in no orbital, as between the atoms. Most metals' empty p shells aren't projected on, so their neighbours' counts and shares take in part of that weight.", "The empty d shell of Ra is projected on for the shares, and not for the counts.", "The d shell of Ra is wide enough to take in part of the neighbours' states, so its weight in the filled states can be too high.", "The values leave out spin–orbit coupling.", "The remaining notes are on the crystal's structure and ground state.", "Nearly all the compounds of Ra from which the hull is built are copies of like elements' compounds, so a missing competing phase is likelier than usual.", "In our tests on oxides, the gap in r²SCAN with a U missed measured ones by 0.5 eV on average, and was about as often too wide as too narrow.", "r²SCAN+U can choose the wrong magnetic order, or give one to a crystal that really has none."], "caution": "The crystal's structure or ground state is in some doubt; see the notes after the results.", "structure": {"cell": {"a": 7.184, "c": 16.841}, "sites": [["Ra", "6c", 0, 0, 0.2126], ["Co", "3a", 0, 0, 0], ["B", "18f", 0.0582, 0.2222, 0.5896], ["O", "18f", 0.0128, 0.7708, 0.0787], ["O", "18f", 0.0549, 0.2127, 0.41]], "relaxed_in": "r²SCAN+U (U = 2.3 eV on Co)", "starting_structure": "a guess, made by putting other elements into another crystal's structure, with its cell estimated from like compounds, by learned potentials and a fit to DFT's volumes"}, "values": {"filled_shells": {"Co 3d": {"electrons_per_atom": 7.2, "centre_eV": -2.17, "lower_mark_eV": -4.9, "upper_mark_eV": -0.1}, "B 2p": {"electrons_per_atom": 1.1, "centre_eV": -5.94, "lower_mark_eV": -8.9, "upper_mark_eV": -2.9}, "O 2p": {"electrons_per_atom": 5.0, "centre_eV": -3.9, "lower_mark_eV": -8.3, "upper_mark_eV": -1.5}}, "shares_within_0.3_eV_of_the_valence_band_top_percent": {"Co 3d": 79, "O 2p": 18, "B 2p": 1, "the rest": 1}, "shares_within_0.3_eV_of_the_conduction_band_bottom_percent": {"Co 3d": 96, "O 2p": 2, "B 2p": 1, "the rest": 1}, "shares_of_the_highest_filled_state_percent": {"Co 3d": 72, "O 2p": 26, "B 2p": 1, "the rest": 1}, "shares_of_the_lowest_empty_state_percent": {"Co 3d": 96, "O 2p": 2, "B 2p": 1, "Ra 6d": 1, "the rest": 1}, "other_spins_edge_below_the_valence_band_top_eV": 0.37, "other_spins_edge_above_the_conduction_band_bottom_eV": 0.7, "top_and_bottom_have_opposite_spins": false}, "ground_state": {"method": "r²SCAN+U", "program": "our DFT code", "energy_above_hull_meV_per_atom": 0, "magnetic_order": "ferromagnetic", "kind_of_order_is_decided_in_this_method": false}, "notes_on_the_results": {"notes": ["The remaining notes are on the crystal's structure and ground state.", "The magnetic order is undecided, since the lowest states are too close to rank with confidence.", "The gap depends on the order: in r²SCAN+U and on the same k-points, another state, with opposed spins and no net moment, has a gap that is 0.05 eV wider.", "The electrons with a U may settle in several states, and this is the lowest that a search found in this cell."]}, "run_times": {"this_property": ["Our DFT code, r²SCAN+U single point with density of states, 2 runs (21 atoms, 5×5×5 k-mesh, 10×10×10 k-mesh for the density of states, spin-polarised): 8.0 to 12 min each on 16 vCPUs (Intel Xeon).", "Of these, the runs added for the analysis of the shells (methods run: r²SCAN+U) used 2.1 vCPU-hours.", "Of these, the runs added for the analysis of the band edges (methods run: r²SCAN+U) used 3.1 vCPU-hours.", "A calculation may also rest on runs that weren't added for it."]}}